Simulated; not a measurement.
{"formula": "ZnV3O8", "space_group": "Iba2", "property": "relaxed structure and formation energy", "method": {"name": "r²SCAN+U (U = 1 eV on V)", "program": "dft", "known_error": "On oxides and halides with a U in our tests, it missed measured formation enthalpies by 0.03 eV per atom and volumes by 1% on average. Its competing phases and elements may have used one too. Put on one zero, their energies agreed within 0.13 meV per atom in nine of ten, but about one magnetic run in fifty ended in another state."}, "notes": ["The hull is built from a list of measured and predicted phases of these elements, in the same method. Most of those were relaxed by a learned potential and then loosely by DFT, which in a few left the potential's cell as it was.", "The energies of the metals with a U, and of O₂, F₂ and Cl₂, each have a shift that is fitted to measured formation enthalpies.", "A label such as V1 counts that element's sites, in the structure's order.", "The formation energy is relative to hcp Zn, V's fitted energy and O₂'s fitted energy.", "Our list of phases has no other structure of this formula, so none was compared.", "In our tests on six oxides and oxyhalides of Ti or V with one d electron, the gap in r²SCAN with a U was 0.1 to 0.7 eV too narrow in three, but about 0.8 too wide in the three whose measured gaps are only 0.1 to 0.2 eV.", "r²SCAN+U can choose the wrong magnetic order, or give one to a crystal that really has none.", "A U can give moments to a compound with one d electron that really has none, as it does the metal SrVO₃, and VO₂, whose ions really pair."], "caution": "Some of these results are doubtful; see the notes after them.", "structure": {"cell": {"a": 9.831, "b": 14.295, "c": 8.417}, "sites": [["Zn", "8c", 0.1723, 0.1561, 0], ["V", "8c", 0.0561, 0.298, 0.6943], ["V", "8c", 0.1591, 0.1505, 0.3836], ["V", "8c", 0.1677, 0.4777, 0.1891], ["O", "8c", 0.0105, 0.1103, 0.4357], ["O", "8c", 0.018, 0.4203, 0.6838], ["O", "8c", 0.0876, 0.2334, 0.2044], ["O", "8c", 0.1449, 0.2624, 0.5316], ["O", "8c", 0.1509, 0.2732, 0.8566], ["O", "8c", 0.2277, 0.4229, 0.0293], ["O", "8c", 0.2247, 0.0814, 0.1997], ["O", "8c", 0.2173, 0.4199, 0.3454]], "relaxed_in": "r²SCAN+U (U = 1 eV on V)", "before_relaxation": {"source": "a measured one from the Crystallography Open Database", "space_group": "Iba2", "cell": {"a": 9.908, "b": 14.298, "c": 8.43}, "sites": [["Zn", "8c", 0.1683, 0.1535, 0], ["V", "8c", 0.0574, 0.2983, 0.6885], ["V", "8c", 0.166, 0.1531, 0.3804], ["V", "8c", 0.1658, 0.4777, 0.1915], ["O", "8c", 0.0148, 0.1095, 0.4325], ["O", "8c", 0.0173, 0.4204, 0.7029], ["O", "8c", 0.0866, 0.234, 0.1983], ["O", "8c", 0.1437, 0.2691, 0.5232], ["O", "8c", 0.1488, 0.2661, 0.8515], ["O", "8c", 0.2181, 0.4234, 0.0272], ["O", "8c", 0.2266, 0.0831, 0.1806], ["O", "8c", 0.2301, 0.4206, 0.3353]]}}, "values": {"formation_energy_eV_per_atom": -2.275, "energy_above_hull_meV_per_atom": 0, "band_gap_eV": 1.59, "gap_is_direct": false, "least_direct_gap_eV": 1.6, "density_g_per_cm3": 3.89, "volume_Å3_per_atom": 12.32, "magnetic_order": "ferromagnetic", "kind_of_order_is_decided_in_this_method": false, "net_moment_μB_per_formula_unit": 1.0, "dimensions_of_bonding": 3, "is_polar": true, "nearest_neighbours_Å": {"V–O": 1.63, "Zn–O": 1.99}, "neighbours": {"Zn": "6 O at 1.99 to 2.21 Å [ZnO₆ octahedron, uneven bonds, angles 74 to 106°]", "V1": "4 O (2 at 1.69, 1 at 1.70 and 1 at 1.79 Å) [VO₄ tetrahedron]", "V2": "6 O (1 at 1.63 and 5 at 1.95 to 2.17 Å) [VO₆ octahedron, uneven bonds, angles 74 to 109°]", "V3": "5 O at 1.63 to 2.07 Å", "O1 and O8": "1 V at 1.63 Å and 1 Zn at 1.99 to 2.01 Å (V–O–Zn 140 to 163°)", "O2": "3 V (1 at 1.79, 1 at 2.00 and 1 at 2.07 Å)", "O3, O4 and O5": "2 V (1 at 1.69 to 1.70 and 1 at 2.03 to 2.17 Å) and 1 Zn at 2.07 to 2.21 Å", "O6": "2 V at 1.66 and 1.96 Å (163° apart)", "O7": "2 V at 1.82 and 1.95 Å and 1 Zn at 2.06 Å"}, "shortest_distances_of_other_pairs_Å": {"Zn–V": 3.2, "V–V": 3.3}, "lowest_mixture_of_other_formulas": [{"formula": "Zn2V2O7", "space_group": "C2/c", "share_of_atoms": 0.458, "formation_energy_eV_per_atom": -2.153, "structure_is_from": "the Materials Project"}, {"formula": "V3O7", "space_group": "C2/c", "share_of_atoms": 0.278, "formation_energy_eV_per_atom": -2.347, "structure_is_from": "the Materials Project"}, {"formula": "V6O13", "space_group": "C2/m", "share_of_atoms": 0.264, "formation_energy_eV_per_atom": -2.405, "structure_is_from": "the Materials Project"}], "energy_above_that_mixture_meV_per_atom": -1}, "measured": ["Measured at an unlisted temperature: a = 9.908 Å, b = 14.298 Å and c = 8.430 Å (Crystal Structure Communications 2, 209, 1973; COD 1525827). The relaxed volume is 0.9% smaller. In the measured cell, the relaxed fractional coordinates put every atom within 0.19 Å of its measured place.", "Measured: volume 12.44 Å³/atom (diffraction)."], "notes_on_the_results": {"notes": ["DFT reaches this structure both by itself and after a learned potential has taken the relaxation's first steps. No distortion of lower symmetry was looked for, except any that an order of spins or orbitals brings, so the crystal may be unstable against one.", "The lowest orders that were compared lie within 1 meV per magnetic atom of each other, so in this method the crystal would order only below about 10 K, if at all, unless other pairs of spins couple more strongly.", "Through its 6 O, Zn shares edges with 2 V, and corners with 6 V. Through its 4 O, V1 shares corners with 3 Zn and 5 V (V–O–V 117 to 140°). Through its 6 O, V2 shares edges with 2 Zn, and corners with 1 Zn and 5 V (V–O–V 117 to 163°). Through its 5 O, V3 shares an edge with 1 V, and corners with 2 Zn and 4 V (V–O–V 123 to 163°).", "The relaxed crystal is itself among the listed phases, one from the Materials Project, and the Materials Project or the COD lists a sample in its space group.", "The magnetic order is undecided, since the lowest states are too close to rank with confidence.", "The gap depends on the order: in r²SCAN+U and on the same k-points, another state, with opposed spins and no net moment, has a gap that is 0.06 eV wider.", "Occupations of the d shells' natural orbitals, out of 1 for each spin, with U = 1 eV on V: V1, majority 0.36, 0.35, 0.33, 0.31, 0.28 and minority 0.35 × 2, 0.32, 0.28, 0.27; V2, majority 0.95, 0.36, 0.30, 0.28, 0.23 and minority 0.32, 0.25, 0.21 × 2, 0.08; V3, majority 0.38, 0.35, 0.33, 0.30, 0.28 and minority 0.36, 0.34, 0.31, 0.29, 0.27.", "The electrons with a U may settle in several states, and this is the lowest that a search found in this cell.", "The band gap is indirect, from the zone-boundary point k = (0.5, 0.5, 0) to Γ. Both edges of the gap belong to the majority spin. The least direct gap within one spin lies at Γ. Here k is in the reciprocal axes of the conventional cell."]}, "run_times": {"relaxation_and_ground_state": ["The learned potential PET-OMat, first guess at the structure, which DFT may not use (48 atoms): 13 s on 4 vCPUs (AMD EPYC).", "r²SCAN+U single point, 15 runs (spin-polarised): from 11 s (48 atoms, 16 k-points, light settings) to 2.3 min (48 atoms, 72 k-points) on 16 vCPUs (AMD EPYC), summing to 8.2 min.", "r²SCAN+U single point, 3 runs (48 atoms): from 26 s (16 k-points, light settings) to 6.6 min (72 k-points, spin-polarised) on 4 vCPUs, summing to 8.0 min.", "r²SCAN+U single point (96 atoms, 36 k-points, spin-polarised): 6 s on one H100 GPU.", "r²SCAN+U search for the lowest filling of the orbitals, 3 runs (48 atoms, 9 k-points, spin-polarised, light settings): 52 s to 2.1 min each on 4 vCPUs, summing to 3.9 min.", "r²SCAN+U relaxation (48 atoms, 16 k-points, spin-polarised, 8 steps): 83 s on 16 vCPUs (AMD EPYC).", "r²SCAN+U relaxation (48 atoms, 16 k-points, spin-polarised, 7 steps): 4.5 min on 4 vCPUs (Intel Xeon Platinum 8259CL).", "r²SCAN+U single point with band energies (48 atoms, 72 k-points, bands at 57 k-points, spin-polarised): 1.8 min on 16 vCPUs (AMD EPYC).", "r²SCAN+U single point with band energies (48 atoms, 72 k-points, bands at 20 k-points, spin-polarised): 4.7 min on 4 vCPUs (Intel Xeon Platinum 8488C).", "Together these used 4.5 vCPU-hours and 6 s of an H100."]}}